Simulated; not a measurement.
{"formula": "FePt5Ag2", "space_group": "I4/mmm", "property": "relaxed structure and formation energy", "method": {"name": "r²SCAN", "program": "our DFT code", "known_error": "On magnetic metals in our tests, it missed measured formation enthalpies by 0.08 eV per atom and volumes by 2% on average. Its competing phases and elements may have used any of our builds. Put on one zero, their energies agreed within 0.13 meV per atom in nine of ten, but about one magnetic run in fifty ended in another state."}, "notes": ["A learned potential took the relaxation's first steps, and DFT finished it. No distortion of lower symmetry was looked for, except any that an order of spins or orbitals brings, so the crystal may be unstable against one.", "The values with spin–orbit coupling rest on a further run, with no atom moved and the spins started along c. All the others leave it out. In our tests on six compounds, our DFT code and VASP differed by 0.01 eV per atom on average in the coupling's effect on the formation energy.", "The hull is built from a list of measured and predicted phases of these elements, in the same method. Most of those were relaxed by a learned potential and then loosely by DFT, which in a few left the potential's cell as it was.", "In our tests the cohesive energies of 22 transition metals missed by 0.4 eV per atom on average, and a compound carries its elements' errors in proportion.", "The states at the Fermi level are averaged over about 0.1 eV.", "A label such as Pt1 counts that element's sites, in the structure's order.", "The formation energy is relative to ferromagnetic bcc Fe, fcc Pt and fcc Ag.", "Our list of phases has no other structure of this formula, so none was compared.", "r²SCAN puts the magnetic metals Cr, Fe and Co too low in energy beside many of their compounds, so one that has been made can seem unstable, most of all where that element is among its competing phases. In our tests, the formation energies of CoSb, Co₂P, Zr₂Co, HfCo₂, FeGe, FeSi and Cr₃Si lay about 0.1 to 0.2 eV per atom above measured ones, but those of Pt's alloys with Cr or Fe (CrPt₃, FePt, FePt₃ and Fe₃Pt) lay about as far below.", "r²SCAN can give a metal moments that are too large, or that the real one lacks, and can choose the wrong order."], "values": {"formation_energy_eV_per_atom": -0.148, "energy_above_hull_meV_per_atom": 41, "cohesive_energy_eV_per_atom": 5.0, "band_gap_eV": 0.0, "states_at_fermi_level_per_eV_per_atom": 0.48, "unenhanced_sommerfeld_coefficient_mJ_per_K2_per_mol_of_atoms": 1.13, "density_g_per_cm3": 16.78, "volume_Å3_per_atom": 15.43, "magnetic_order": "ferromagnetic", "kind_of_order_is_decided_in_this_method": true, "net_moment_μB_per_formula_unit": 5.09, "formation_energy_with_spin_orbit_eV_per_atom": -0.129, "band_gap_with_spin_orbit_eV": 0.0, "states_at_fermi_level_with_spin_orbit_per_eV_per_atom": 0.53, "dimensions_of_bonding": 3, "is_polar": false, "nearest_neighbours_Å": {"Fe–Pt": 2.7, "Pt–Pt": 2.7, "Ag–Ag": 2.8}, "neighbours": {"Fe": "12 Pt (8 at 2.70 and 4 at 2.80 Å) [cuboctahedron]", "Pt1": "8 Pt at 2.70 Å and 4 Fe at 2.80 Å [cuboctahedron]", "Pt2": "2 Fe at 2.70 Å, 6 Pt (2 at 2.70 and 4 at 2.80 Å) and 4 Ag (2 at 2.88 and 2 at 2.89 Å) [cuboctahedron]", "Ag": "4 Ag at 2.80 Å and 8 Pt (4 at 2.88 and 4 at 2.89 Å) [cuboctahedron]"}, "shortest_distances_of_other_pairs_Å": {"Fe–Fe": 3.95, "Fe–Ag": 3.96}, "lowest_mixture_of_other_formulas": [{"formula": "PtAg", "space_group": "R-3m", "share_of_atoms": 0.5, "formation_energy_eV_per_atom": -0.082, "structure_is_from": "the Materials Project"}, {"formula": "FePt3", "space_group": "Pm-3m", "share_of_atoms": 0.5, "formation_energy_eV_per_atom": -0.297, "structure_is_from": "the Materials Project"}], "energy_above_that_mixture_meV_per_atom": 41}, "structure": {"cell": {"a": 3.953, "c": 15.793}, "sites": [["Fe", "2a", 0, 0, 0], ["Pt", "2b", 0, 0, 0.5], ["Pt", "8g", 0, 0.5, 0.1169], ["Ag", "4e", 0, 0, 0.2505]], "relaxed_in": "r²SCAN", "before_relaxation": {"source": "a calculated one from the Alexandria database", "space_group": "I4/mmm", "cell": {"a": 3.991, "c": 15.887}, "sites": [["Fe", "2a", 0, 0, 0], ["Pt", "2b", 0, 0, 0.5], ["Pt", "8g", 0, 0.5, 0.1166], ["Ag", "4e", 0, 0, 0.2503]]}}, "run_times": {"relaxation_and_ground_state": ["The learned potential PET-OMat, first guess at the structure, which DFT may not use (8 atoms): 7 s on 4 vCPUs (Intel Xeon).", "Our DFT code, r²SCAN single point, 8 runs (8 atoms): from 7 s (400 k-points, light settings) to 32 s (800 k-points, spin-polarised) on 4 vCPUs (AMD EPYC), summing to 2.2 min.", "Our DFT code, r²SCAN single point, 6 runs (spin-polarised): from 11 s (16 atoms, 196 k-points, light settings) to 57 s (32 atoms, 196 k-points) on 16 vCPUs (AMD EPYC), summing to 2.5 min.", "Our DFT code, r²SCAN relaxation (8 atoms, 400 k-points, spin-polarised, 5 steps): 12 s on 16 vCPUs (AMD EPYC).", "Our DFT code, r²SCAN single point with band energies (8 atoms, 784 k-points, bands at 172 k-points, spin-polarised): 18 s on 16 vCPUs (AMD EPYC).", "Our DFT code, r²SCAN single point with density of states (8 atoms, 144 k-points, 1,152-point k-mesh for the density of states, spin-polarised): 11 s on 16 vCPUs (AMD EPYC).", "Our DFT code, r²SCAN+SOC single point with density of states (8 atoms, 144 k-points, 1,152-point k-mesh for the density of states): 18 s on 16 vCPUs (AMD EPYC).", "Together these used 66 vCPU-minutes."]}}